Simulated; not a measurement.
{"material": "amorphous B₄₃Al₂₇Si₂₃P₇ oxide", "family": "silicate glasses and oxynitrides", "design": {"base": "B", "second": "Al", "second_percent": 27, "third": "Si", "third_percent": 23, "fourth": "P", "fourth_percent": 7, "nitrogen": 0}, "nominal_atomic_percent": {"Al": 10.06, "B": 16.01, "O": 62.76, "P": 2.61, "Si": 8.57}, "method": "One cell of this glass, which learned potentials quenched from the melt and DFT then relaxed. One cell's values scatter about the glass's. Springs kept the hot anions from pairing. So fast a quench leaves more disorder than a real glass has, and the composition may really crystallise or unmix. VASP then calculated the cells in r²SCAN+rVV10 at one k-point, without spin. A cell counts as relaxed if no force is over 0.15 eV/Å. A learned potential proposes how the ions follow a strain or a field, and directions in which it slides are pinned. That can leave one cell's modulus a fifth too high. The moduli are Voigt's averages, an upper bound. Neighbours are counted within 1.32 times the cation's usual distance to its three nearest anions, and their means are over the cations. The mean bond length averages each kind of bond's median. The formation energy is from the elements' crystals and molecules, whose runs had their own cutoff and k-meshes, with no correction. The electrons' responses are plain r²SCAN's. The spectrum is of independent electrons on a finer mesh, with the empty bands raised by HSE06's shift. Tauc's line is fitted where α is 30,000 to 200,000 per cm, and no gap is given where it ends well below the cells' lowest transitions. The index is at 633 nm, from ε∞ in a finite field, with that spectrum's dispersion.", "check_against_measurements": {"summary": "Against measurements on dense films and bulk glasses of oxides and oxynitrides, this method's mean error, and its root-mean-square error in a change, were: density 1% low and 5% (45 cases); Young's modulus 18% low and 21% (29 cases); index 1% high and 3% (34 cases); dielectric constant κ 3% low and 37% (76 cases); Tauc gap 13% low and 23% (31 cases, and 1 with no value). Over amorphous materials of all sorts, they were 1% high and 2% for 50 bond lengths, and 1% high and 13% for 53 coordination numbers. No formation energy or thermal conductivity was compared.", "properties": {"density": {"bar": "met", "least_change_taken_as_resolved": "12%"}, "Young's modulus": {"bar": "missed, with an error in a change of 21% (23% among films), against a bar of 11% and 64% for predicting no change", "least_change_taken_as_resolved": "26%"}, "refractive index": {"bar": "missed, with an error in a change of 4.1% among films, against a bar of 3.5% and 19% for predicting no change", "least_change_taken_as_resolved": "7%"}, "dielectric constant κ": {"bar": "missed, with an error in a change of 37% (45% among films), against a bar of 15% and 90% for predicting no change", "least_change_taken_as_resolved": "57%"}, "Tauc gap": {"bar": "missed, with an error in a change of 23%, against a bar of 9% and 39% for predicting no change", "least_change_taken_as_resolved": "26%"}, "mean bond length": {"bar": "missed, with an error in a change of 2.7% among films, against a bar of 2% and 22% for predicting no change", "least_change_taken_as_resolved": "4%"}, "mean coordination number": {"bar": "missed, with an error in a change of 13% (15% among films), against a bar of 10% and 69% for predicting no change", "least_change_taken_as_resolved": "17%"}}}, "atoms_in_the_cell": {"Al": 10, "B": 15, "O": 61, "P": 3, "Si": 8}, "density_g_per_cm3": 2.22, "youngs_modulus_gpa": 47.932, "mean_coordination": 3.778, "mean_bond_length_angstrom": 1.587, "formation_energy_ev_per_atom": -2.772, "static_dielectric_constant": 4.966, "refractive_index": 1.494, "tauc_gap_ev": 7.373, "bulk_modulus_gpa": 33.94, "shear_modulus_gpa": 18.951, "electronic_dielectric_constant": 2.207, "hse06_gap_between_levels_at_gamma_ev": 5.911, "failures": [], "structure_from_the_learned_potential": {"cubic_cell_side_angstrom": 10.9, "positions_angstrom": {"Al": [[6.123, 7.464, 6.371], [7.481, 7.413, 1.402], [10.68, 10.058, 4.735], [3.037, 3.27, 2.056], [1.948, 8.06, 4.917], [4.826, 6.318, 10.654], [0.49, 4.108, 2.715], [5.464, 4.398, 6.302], [9.298, 2.26, 0.519], [6.719, 0.612, 4.569]], "B": [[4.308, 2.264, 10.763], [4.285, 7.897, 4.31], [6.335, 9.06, 3.82], [7.128, 4.065, 4.083], [0.547, 1.406, 2.272], [4.346, 6.11, 8.235], [2.43, 7.399, 7.506], [7.28, 2.328, 2.432], [0.792, 9.951, 10.351], [2.417, 6.036, 1.454], [8.303, 9.309, 3.621], [0.686, 6.947, 2.698], [4.229, 9.807, 2.657], [10.873, 7.993, 6.828], [9.477, 8.891, 10.549]], "O": [[2.09, 9.958, 10.685], [9.496, 3.276, 9.971], [0.688, 7.53, 3.889], [2.715, 1.408, 5.11], [10.685, 5.913, 2.423], [10.176, 7.293, 7.746], [7.023, 4.341, 10.048], [4.691, 5.048, 9.238], [3.344, 6.068, 0.535], [5.672, 7.957, 4.582], [4.0, 3.303, 0.66], [4.486, 9.917, 9.547], [6.02, 7.005, 0.683], [2.914, 8.624, 7.871], [5.497, 10.068, 3.375], [10.481, 1.246, 1.414], [8.6, 8.308, 0.409], [8.12, 6.032, 2.282], [9.108, 9.518, 9.285], [6.59, 3.4, 3.037], [5.484, 8.862, 7.213], [1.404, 2.529, 2.258], [1.664, 7.13, 1.768], [2.143, 4.833, 2.191], [3.698, 1.064, 0.113], [6.38, 4.823, 4.927], [7.712, 2.445, 1.182], [8.469, 3.827, 4.332], [9.76, 5.426, 6.02], [9.921, 3.811, 1.711], [0.779, 0.517, 3.343], [7.39, 9.755, 4.648], [3.689, 8.566, 3.305], [9.194, 5.672, 10.892], [4.342, 9.646, 1.245], [3.909, 2.859, 3.483], [4.016, 3.431, 5.897], [7.772, 7.105, 6.572], [2.945, 6.213, 7.862], [10.403, 8.963, 6.08], [4.704, 7.296, 9.107], [7.743, 1.154, 5.994], [5.216, 1.393, 5.078], [7.381, 8.565, 2.852], [1.666, 9.845, 4.903], [3.482, 7.265, 5.18], [9.577, 9.51, 3.498], [6.206, 3.565, 7.61], [7.468, 1.199, 3.166], [3.329, 0.008, 2.959], [10.175, 0.662, 5.482], [9.597, 2.825, 6.475], [5.146, 2.423, 9.702], [0.175, 3.833, 4.395], [8.922, 0.832, 10.298], [1.33, 7.533, 6.587], [0.279, 0.0, 9.414], [10.822, 9.038, 10.871], [9.366, 0.711, 7.829], [8.651, 5.295, 8.354], [5.181, 6.04, 7.035]], "P": [[4.008, 2.297, 4.887], [9.18, 1.344, 6.384], [9.612, 0.082, 9.232]], "Si": [[3.663, 10.363, 10.886], [5.823, 3.776, 9.132], [9.75, 4.014, 5.269], [2.234, 0.238, 4.061], [9.345, 5.342, 1.569], [8.63, 4.588, 9.791], [4.455, 8.79, 8.426], [9.011, 6.294, 7.169]]}}, "structure_relaxed_by_dft": {"cubic_cell_side_angstrom": 10.888, "positions_angstrom": {"Al": [[6.131, 7.47, 6.372], [7.461, 7.38, 1.412], [10.654, 10.023, 4.687], [3.051, 3.301, 2.07], [1.956, 8.076, 4.91], [4.814, 6.291, 10.634], [0.497, 4.109, 2.723], [5.463, 4.413, 6.296], [9.32, 2.25, 0.484], [6.67, 0.587, 4.561]], "B": [[4.295, 2.265, 10.757], [4.284, 7.885, 4.322], [6.342, 9.044, 3.837], [7.118, 4.051, 4.057], [0.576, 1.412, 2.23], [4.339, 6.11, 8.218], [2.434, 7.404, 7.489], [7.292, 2.308, 2.409], [0.791, 9.921, 10.361], [2.399, 6.05, 1.426], [8.299, 9.286, 3.584], [0.676, 6.963, 2.689], [4.227, 9.835, 2.689], [10.854, 7.99, 6.802], [9.446, 8.872, 10.549]], "O": [[2.087, 9.931, 10.708], [9.52, 3.3, 9.954], [0.696, 7.551, 3.878], [2.69, 1.445, 5.125], [10.673, 5.91, 2.431], [10.175, 7.282, 7.733], [7.016, 4.288, 10.055], [4.696, 5.039, 9.218], [3.309, 6.075, 0.488], [5.674, 7.943, 4.593], [4.036, 3.305, 0.689], [4.482, 9.912, 9.564], [6.011, 6.929, 0.702], [2.937, 8.625, 7.854], [5.499, 10.082, 3.438], [10.537, 1.245, 1.327], [8.56, 8.289, 0.415], [8.108, 6.021, 2.33], [9.084, 9.492, 9.274], [6.611, 3.41, 2.977], [5.505, 8.866, 7.221], [1.426, 2.543, 2.252], [1.641, 7.142, 1.742], [2.142, 4.853, 2.186], [3.66, 1.076, 0.123], [6.35, 4.796, 4.895], [7.74, 2.386, 1.158], [8.455, 3.806, 4.342], [9.748, 5.38, 6.051], [9.912, 3.796, 1.729], [0.779, 0.528, 3.313], [7.412, 9.724, 4.643], [3.682, 8.585, 3.332], [9.154, 5.665, 0.028], [4.353, 9.673, 1.279], [3.889, 2.91, 3.518], [4.005, 3.444, 5.93], [7.777, 7.095, 6.545], [2.941, 6.213, 7.851], [10.369, 8.944, 6.038], [4.707, 7.293, 9.107], [7.7, 1.12, 6.0], [5.189, 1.414, 5.077], [7.347, 8.558, 2.829], [1.654, 9.857, 4.906], [3.474, 7.245, 5.18], [9.571, 9.479, 3.431], [6.215, 3.571, 7.591], [7.45, 1.195, 3.18], [3.339, 0.049, 2.998], [10.107, 0.639, 5.396], [9.577, 2.77, 6.466], [5.111, 2.413, 9.673], [0.178, 3.814, 4.401], [8.934, 0.855, 10.216], [1.335, 7.559, 6.575], [0.289, 10.845, 9.387], [10.79, 9.026, 0.0], [9.399, 0.625, 7.761], [8.601, 5.334, 8.38], [5.186, 6.051, 7.021]], "P": [[3.991, 2.324, 4.908], [9.147, 1.296, 6.344], [9.616, 0.056, 9.189]], "Si": [[3.654, 10.362, 0.01], [5.819, 3.756, 9.115], [9.738, 3.978, 5.28], [2.215, 0.271, 4.075], [9.328, 5.326, 1.602], [8.611, 4.589, 9.796], [4.469, 8.795, 8.432], [9.002, 6.285, 7.171]]}}, "run_times": ["melt and quench on the learned potential PET-MAD-S 1.6 (with VASP's single points, to correct its pressure), 6 runs (97 to 102 atoms): 4,190 to 7,507 s each on 4 vCPUs (AMD EPYC).", "r²SCAN+rVV10 relaxation in VASP, 6 runs (97 to 102 atoms): 303 to 763 s each on 16 vCPUs (AMD EPYC, Intel Xeon).", "r²SCAN response to a field in VASP, 4 runs (97 to 102 atoms): 1,028 to 1,843 s each on 16 vCPUs (AMD EPYC, Intel Xeon).", "r²SCAN response to a field in VASP (again, by damped steps, as the Born charges had missed their sum rule), 4 runs (97 to 102 atoms): 1,520 to 2,591 s each on 16 vCPUs (AMD EPYC).", "r²SCAN+rVV10 force constants in VASP, 4 runs (97 to 102 atoms): 680 to 844 s each on 16 vCPUs (AMD EPYC).", "r²SCAN+rVV10 elastic constants in VASP, 4 runs (97 to 99 atoms): 855 to 1,152 s each on 16 vCPUs (AMD EPYC).", "HSE06 levels in VASP, 4 runs (97 to 102 atoms): 69 to 139 s each on 16 vCPUs (AMD EPYC, Intel Xeon).", "r²SCAN optical spectrum in VASP, 4 runs (97 to 102 atoms): 273 to 732 s each on 16 vCPUs (AMD EPYC, Intel Xeon).", "r²SCAN+rVV10 elastic constants in VASP, with no result, 2 runs: 1,095 to 1,283 s each on 16 vCPUs (AMD EPYC)."]}